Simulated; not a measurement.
{"formula": "MgF2", "space_group": "P4_2/mnm", "property": "a dopant's or impurity's charge states, levels and formation energy", "of": {"defect": "Ga on Mg's site"}, "series": ["Guests on Mg's site in MgF2 (P4_2/mnm)", "Ga on Mg's site in different crystals"], "results": {"r²SCAN": {"method": {"name": "r²SCAN supercell at one k-point, searched from several starting structures in PBEsol, corrected for its size, and set against HSE06's band edges, with the energies of the states that are stable or nearly so from a larger supercell of 192 atoms", "program": "VASP 6.6.1 for the supercells and the alignment of the band edges, and our DFT code for the host's permittivities, gap in HSE06 and competing phases, with our own scripts for the search, the relaxations and the size correction", "known_error": "As it's run here, 16 levels of single donors were 0.12 eV from measured ones on average, or 39% of their mean depth. It gave no value for 4 more, which may be the harder ones. The tests of the method as it's run here weren't blind: the calculation, and our rules for which values count, were refined after results on those cases had been seen, though nothing was fitted to them. With earlier builds and no larger supercell, a blind test missed our pass mark on 20 donors, whose depths were 0.15 eV from measured ones on average (75% of the mean depth). Formation energies were checked only for 8 interstitial 3d metals in Si, and were 0.43 eV (16%) from measured ones on average, and mostly too low.", "formation_energies": "They are VASP's, all lowered by 0.21 eV, which is our DFT code's difference from it on single points at a charge of +1, each with its own elements. That is because VASP's PAW files here are lighter. At a charge of −1 the shifted energy still lies about 0.21 eV below our DFT code's."}, "values": {"host_band_gap_in_HSE06_eV": 9.47, "stable_charges": [1, -1], "further_charges_may_be_stable": true, "transition_levels": [{"charges": "+1/-1", "above_valence_band_eV": 6.99, "below_conduction_band_eV": 2.48}], "formation_energy_with_fermi_level_at_valence_band_top_eV": {"+1": -5.16, "0": 1.92, "-1": 8.81}, "formation_energy_with_fermi_level_in_mid_gap_eV": -0.43, "growth_for_these_energies": {"favours_the_defect": "most", "chemical_potentials_from_elements_at_0_K_eV": {"Ga": 0.0, "Mg": -3.77}, "in_equilibrium_with": ["elemental Ga", "solid GaF₃ from the Materials Project"]}}, "bader_charges": {"method": "Bader's partition of r²SCAN's density in our DFT code, on VASP's structures and spins, in units of e. They are usually much smaller than formal charges.", "by_the_cell's_charge": {"+1": {"guest": 2.22, "atom_that_it_replaces": 1.8, "nearest_neighbours": [{"element": "F", "count": 6, "mean_charge": -0.83, "in_the_perfect_crystal": -0.9}]}, "−1": {"guest": 0.94, "atom_that_it_replaces": 1.8, "nearest_neighbours": [{"element": "F", "count": 6, "mean_charge": -0.9, "in_the_perfect_crystal": -0.9}]}}}, "second_code": {"method": "Our DFT code repeated the stable states in r²SCAN as single points on VASP's structures and spins, with its own PAW files and its own energies of the elements. It then searched each for a lower electronic state, with the spin free and the atoms held. The structures, the band edges, any change in a larger supercell and any hydrogen-like estimate are taken from the first calculation, so those aren't checked.", "levels_above_valence_band": {"(+1/−1)": {"VASP_eV": 6.99, "dft_eV": 7.09, "difference_as_percent_of_the_gap": 1.1}}, "formation_energy_from_the_elements_in_mid_gap": {"VASP_eV": 3.55, "dft_eV": 3.34, "difference_as_percent": -6.0}, "search_by_charge": {"+1": "It found no state more than 0.05 eV lower.", "−1": "It found no state more than 0.05 eV lower."}}, "g0w0": {"method": "Our DFT code ran G₀W₀ from r²SCAN, without spin–orbit coupling, on the host's own cell, with a k-mesh of 5×3×3, and on the defect's closed shells, with the supercell's 78 sites and one k-point. A closed shell's quasiparticle gives the level with the atoms held, and our own code corrects that for the cell's size, taking its charge as a point. VASP's energy of the relaxation that follows is added where an electron leaves, and subtracted where one arrives. A level that takes several electrons at once is the mean of its steps. These levels weren't converged in the cell's size or checked against measurements, and a d or f level can depend strongly on the functional from which G₀W₀ starts.", "host's_gap_eV": 12.54, "levels": {"(+1/−1)": {"r²SCAN's_level_as_percent_of_HSE06's_gap": 74, "G₀W₀'s_level_above_its_valence_band_eV": 9.0, "as_percent_of_its_gap": 72, "steps": [{"from_charge": 1, "to_charge": 0, "G₀W₀'s_level_with_the_atoms_held_eV": 11.38, "r²SCAN's_relaxation_energy_eV": 1.99, "change_in_a_larger_supercell_eV": -0.03}, {"from_charge": -1, "to_charge": 0, "G₀W₀'s_level_with_the_atoms_held_eV": 6.4, "r²SCAN's_relaxation_energy_eV": 2.26, "change_in_a_larger_supercell_eV": -0.02}]}}}}, "HSE06": {"method": {"name": "HSE06 supercell at one k-point, with the atoms relaxed from where r²SCAN left them after a search in PBEsol, and corrected for its size, with r²SCAN's changes of energy in a larger supercell of 192 atoms", "program": "Our DFT code, after the semilocal runs in VASP 6.6.1, with our own scripts for the search, the relaxations and the size correction", "known_error": "As it's run here, 19 levels of single donors were 0.10 eV from measured ones on average, or 32% of their mean depth. It gave no value for 1 more, which may be the harder ones. The tests of the method as it's run here weren't blind: the calculation, and our rules for which values count, were refined after results on those cases had been seen, though nothing was fitted to them. With an earlier build of VASP, no larger supercell and the atoms held, a blind test missed our pass mark on 20 donors, whose depths were 0.13 eV from measured ones on average (59% of the mean depth)."}, "values": {"host_band_gap_eV": 9.47, "stable_charges": [1, -1], "transition_levels": [{"charges": "+1/-1", "above_valence_band_eV": 7.06, "below_conduction_band_eV": 2.41}]}}, "DD-RSH-CAM": {"method": {"name": "DD-RSH-CAM supercell at one k-point, with the atoms relaxed from where r²SCAN left them after a search in PBEsol, and corrected for its size, with r²SCAN's changes of energy in a larger supercell of 192 atoms", "program": "Our DFT code, after the semilocal runs in VASP 6.6.1, with our own scripts for the search, the relaxations and the size correction", "known_error": "As it's run here, 20 levels of single donors were 0.15 eV from measured ones on average, or 50% of their mean depth, and mostly too deep. The tests of the method as it's run here weren't blind: the calculation, and our rules for which values count, were refined after results on those cases had been seen, though nothing was fitted to them. With an earlier build of VASP, no larger supercell and the atoms held, a blind test missed our pass mark on 17 donors, whose depths were 0.19 eV from measured ones on average (79% of the mean depth)."}, "values": {"host_band_gap_eV": 14.21, "stable_charges": [1, -1], "transition_levels": [{"charges": "+1/-1", "above_valence_band_eV": 10.58, "below_conduction_band_eV": 3.63}]}}}, "formation_energy_from_the_elements_in_mid_gap": {"about": "The guest comes from its element at 0 K, and any atom that it replaces returns to its own, so no compound limits their chemical potentials. The Fermi level is in the middle of HSE06's gap, and each method has its own lowest charge there. The elements have r²SCAN's structures and magnetic orders in each method, but for weak moments and moves worth under 0.05 eV, and any change that r²SCAN found in a larger supercell is added in each. Unless it's noted otherwise, the r²SCAN and rev-vdW-DF2 values are VASP's, shifted by our DFT code's difference from it on single points in r²SCAN. The HSE06 value comes from the same code and supercells as its levels, with no dispersion forces. The rev-vdW-DF2 value comes from single points in VASP on r²SCAN's structures and spins, at each charge within 0.5 eV of the lowest in r²SCAN. HSE06's and rev-vdW-DF2's formation energies haven't been checked against measurements. The shift of VASP's values is 0.21 eV downwards.", "r²SCAN": {"program": "VASP, shifted towards our DFT code", "charge": 1, "energy_eV": 3.34}, "HSE06": {"program": "our DFT code", "charge": 1, "energy_eV": 3.23, "by_charge_with_fermi_level_at_valence_band_top_eV": {"+1": -1.5, "−1": 12.62}}, "rev-vdW-DF2": {"program": "VASP, shifted towards our DFT code", "charge": 1, "energy_eV": 3.44}, "agreement": {"on_the_sign": "they agree", "spread_eV": 0.21, "spread_as_percent_of_the_mean_size": 6}}, "explaining_quantities": {"about": "These are for the first supercell, and the charges that came out stable, except those whose energy is only an estimate. Each functional relaxes from the last one's structure, and stops once it's predicted to gain under 8 meV more (16 in r²SCAN, after its first step), so distances may be a few hundredths of an Å off its own minimum, or still the last one's. One k-point can split bonds that should be equal, by as much as 6% for a soft centre in a narrow gap, and so a splitting of that size doesn't show a real distortion. A guest's move off its site may be false too. Orbitals are Kohn–Sham ones at the supercell's one k-point, which misses the band edges, and count from that functional's own valence-band top with no correction for the cell's charge, so they aren't transition levels. The nearest atoms needn't all be bonded.", "host_band_edges_on_r²SCAN's_structure_with_the_mean_potentials_aligned": {"r²SCAN": {"valence_band_top_eV": 0.0, "conduction_band_bottom_eV": 8.05}, "HSE06": {"valence_band_top_eV": -1.13, "conduction_band_bottom_eV": 8.34}}, "host_static_permittivity_in_r²SCAN_principal_values": [4.6, 5.4, 5.4], "r²SCAN": {"moments_and_shares": "within VASP's atomic spheres", "nearest_atoms_of_the_replaced_atom_Å": {"F": [1.98, 1.98, 1.99, 1.99, 1.99, 1.99]}, "by_charge": {"+1": {"no_atom_moved_in_this_functional": true, "nearest_atoms_Å": {"F": [1.92, 1.92, 1.92, 1.92, 1.92, 1.92]}, "guest_off_its_site_Å": 0.0, "largest_move_of_a_host_atom_Å": 0.07, "the_cell's_moment_μB": 0, "highest_filled_orbital": {"eV": -0.18, "percent_on_the_guest": 0}, "lowest_empty_orbital": {"eV": 7.26, "percent_on_the_guest": 52}}, "-1": {"nearest_atoms_Å": {"F": [2.25, 2.26, 2.39, 2.39, 2.39, 2.4]}, "guest_off_its_site_Å": 0.04, "largest_move_of_a_host_atom_Å": 0.43, "the_cell's_moment_μB": 0, "highest_filled_orbital": {"eV": 4.65, "percent_on_the_guest": 59}, "lowest_empty_orbital": {"eV": 8.9, "percent_on_the_guest": 7}}}}, "HSE06": {"moments_and_shares": "Hirshfeld's and Voronoi's, in our DFT code", "nearest_atoms_of_the_replaced_atom_Å": {"F": [1.98, 1.98, 1.99, 1.99, 1.99, 1.99]}, "by_charge": {"+1": {"nearest_atoms_Å": {"F": [1.9, 1.9, 1.9, 1.9, 1.9, 1.9]}, "guest_off_its_site_Å": 0.0, "largest_move_of_a_host_atom_Å": 0.09, "the_cell's_moment_μB": 0, "highest_filled_orbital": {"eV": -0.18, "percent_on_the_guest": 0}, "lowest_empty_orbital": {"eV": 9.14, "percent_on_the_guest": 25}}, "-1": {"nearest_atoms_Å": {"F": [2.23, 2.23, 2.36, 2.36, 2.37, 2.37]}, "guest_off_its_site_Å": 0.04, "largest_move_of_a_host_atom_Å": 0.41, "the_cell's_moment_μB": 0, "highest_filled_orbital": {"eV": 5.5, "percent_on_the_guest": 53}, "lowest_empty_orbital": {"eV": 10.32, "percent_on_the_guest": 2}}}}, "DD-RSH-CAM": {"moments_and_shares": "Hirshfeld's and Voronoi's, in our DFT code", "nearest_atoms_of_the_replaced_atom_Å": {"F": [1.99, 1.99, 1.99, 1.99, 1.99, 1.99]}, "by_charge": {"+1": {"nearest_atoms_Å": {"F": [1.88, 1.88, 1.88, 1.88, 1.89, 1.89]}, "guest_off_its_site_Å": 0.0, "largest_move_of_a_host_atom_Å": 0.11, "the_cell's_moment_μB": 0, "highest_filled_orbital": {"eV": -0.17, "percent_on_the_guest": 0}, "lowest_empty_orbital": {"eV": 14.32, "percent_on_the_guest": 13}}, "-1": {"nearest_atoms_Å": {"F": [2.28, 2.28, 2.41, 2.41, 2.41, 2.41]}, "guest_off_its_site_Å": 0.04, "largest_move_of_a_host_atom_Å": 0.46, "the_cell's_moment_μB": 0, "highest_filled_orbital": {"eV": 6.85, "percent_on_the_guest": 59}, "lowest_empty_orbital": {"eV": 15.04, "percent_on_the_guest": 5}}}}}, "structure": {"host": {"relaxed_in": "r²SCAN", "relaxed_by": "our DFT code", "cell": {"a": 4.619, "c": 3.045}, "sites": [["Mg", "2a", 0, 0, 0], ["F", "4f", 0.303, 0.303, 0]], "starting_structure": "a measured one from the Crystallography Open Database"}, "defect_in_r²SCAN": {"supercell_vectors_Å": [[9.239, 0.0, -3.045], [0.0, 4.619, -9.134], [4.619, 9.239, 0.0]], "the_16_nearest_atoms_from_the_guest_by_charge_Å": {"+1": [["F", -1.35, -1.35, 0.01], ["F", 1.36, 1.35, 0.0], ["F", 0.89, -0.89, -1.45], ["F", -0.89, 0.89, -1.45], ["F", 0.89, -0.89, 1.45], ["F", -0.89, 0.89, 1.46], ["Mg", 0.0, 0.0, -3.09], ["Mg", 0.0, 0.0, 3.1], ["F", -1.39, 3.21, 0.0], ["F", 1.39, -3.21, 0.0], ["F", -3.21, 1.4, 0.01], ["F", 3.21, -1.4, 0.0], ["F", -1.39, -1.39, -3.02], ["F", 1.39, 1.39, 3.03], ["F", 1.4, 1.39, -3.03], ["F", -1.39, -1.39, 3.03]], "-1": [["F", -1.57, -1.62, 0.01], ["F", 1.66, 1.53, -0.01], ["F", -1.02, 0.98, -1.92], ["F", -1.03, 0.99, 1.91], ["F", 1.04, -1.05, 1.88], ["F", 1.06, -1.06, -1.87], ["Mg", 0.04, -0.04, -3.12], ["Mg", 0.02, -0.04, 3.12], ["F", -1.39, 3.16, 0.0], ["F", -3.19, 1.37, 0.0], ["F", 1.44, -3.23, 0.0], ["F", 3.24, -1.43, 0.0], ["Mg", -2.33, 2.29, -1.55], ["Mg", -2.34, 2.3, 1.55], ["F", 1.44, 1.39, 3.07], ["F", 1.46, 1.38, -3.07]]}}}, "notes": {"on all the methods": ["Charges from +1 to −1 were calculated, in a supercell of 78 atoms whose images lie 9.7 Å apart. There, at one mean-value k-point, away from Γ, VASP relaxed 25 defect structures with PBEsol, and then, with r²SCAN, the best at each charge that the defect held. A relaxation stops, often at its first step in the second functional, once it is predicted to gain under 4 meV more in the first or 8 meV in the second (16 after its first step), and that gain is counted. One that runs out of steps may have up to 50 meV left. The size correction (after Kumagai and Oba) uses a static permittivity of 4.6 to 5.4 by axis. Of the structures in PBEsol, 12 began from random distortions, at charges of +1, 0 and −1. Where PBEsol left other forms near the best there, the lowest few were relaxed in r²SCAN too. Last, two in PBEsol began from the best structure of a nearby charge. That stage found no clearly lower state that is counted. Since the first supercell's size can decide between close structures, one more of them, at a charge of −1, was relaxed in r²SCAN in a larger one too. No clearly lower state came of that.", "Only the nearest neighbours are listed, so longer bonds may be left out.", "Every value leaves out spin–orbit coupling, which in r²SCAN hardly changes the host's gap.", "The host was relaxed with its symmetry kept. On a coarser k-mesh that both codes took, VASP's gap with the supercell's PAW files differs from our DFT code's in HSE06 by −0.035 eV (−0.4%), and in DD-RSH-CAM by −0.087 eV (−0.6%). The conduction-band bottom is set by our DFT code's gap, so depths below it from VASP's cells would change by as much against VASP's own.", "DD-RSH-CAM's share of exact exchange comes from the electronic permittivity in r²SCAN, and wasn't made self-consistent. Fitted to the screening in the random-phase approximation on r²SCAN's bands, its inverse range is 1.53 Å⁻¹.", "The search can still miss a lower structure. In 91 settled defects of a random sample, twelve further random starting structures at each charge that they held lowered the least energy at some Fermi level by over 0.1 eV in 11, in r²SCAN's first supercell. The median of those falls was 0.4 eV (17% of the gap), and the largest 1.9 eV. Counting unstable charges too, 27 of 424 states fell by over 0.1 eV. This record's values include no such further random structures.", "To scale any error here, 0.1 eV is 1.1% of this crystal's gap in HSE06. The tests and other runs of ours that the methods' notes cite mostly used earlier builds of the programs."], "on r²SCAN": ["Aligned by the mean electrostatic potential, HSE06's valence-band top lies 1.13 eV below r²SCAN's, and its conduction-band bottom 0.29 eV above r²SCAN's, whose gap is 8.05 eV with the supercell's settings. Unless it is said below, a deep level stays put while those edges move, so its depth changes by that edge's shift.", "With r²SCAN, VASP also relaxed the states that are stable or nearly so in a larger supercell, of 192 atoms whose images lie 13.1 Å apart, and corrected them likewise. That changed their energies by +0.02 eV at +1, −0.01 eV at 0 and −0.03 eV at −1. The results include those changes, while the structures and the relaxation that follows a capture are the first cell's. Any other charge takes the change of the nearest one that was repeated. Counting from the valence-band top, the first cell alone gave (+1/−1) at 7.01 eV.", "The level (+1/−1) takes more than one electron at once, but there the charge 0 lies 0.10 eV higher, so near that a negative U isn't shown.", "At a charge of +1, it has 6 F at 1.92 Å, where Mg had 6 F at 1.99 Å. At a charge of −1, it has 6 F at 2.25 to 2.40 Å, where Mg had 6 F at 1.99 Å.", "Of that relaxation, 0.66 eV is the correction for the cell's size, mostly for the ions' polarisation beyond it. The motion and its forces are only those within the cell. By the forces that set off that motion, the phonons' mean energy is 49 meV, and so the Huang–Rhys factor is 47. That makes the band 0.78 eV wide at half its height in the cold, and 0.91 eV at 300 K. The two states' parabolas cross 2.4 eV up, which is the classical barrier to capture without light. Any error in HSE06's gap passes into these energies. That isn't among the levels above, since the state at a charge of 0 misses being stable by 0.10 eV where it comes nearest. In that state, with one unpaired electron and 60% of the atoms' spin on one Ga, it has 6 F at 2.08 to 2.14 Å, where Mg had 6 F at 1.99 Å. Stiff modes rule the phonons' mean energy, so the Huang–Rhys factor is a lower bound. The hole is taken from its band's edge, though by this method it first traps itself in this crystal, by 1.42 eV, which would lower the zero-phonon line by as much. In our tests of an earlier version of this method in GaN, emission peaks were 0.15 to 0.9 eV too low, or 4 to 26% of its gap.", "F₂ is taken as no richer than at 1000 K and 1 bar, and all else is at 0 K. With the Fermi level less than 5.16 eV above the valence-band top, or less than 0.66 eV below the conduction-band bottom, its energy is below zero, so it would form until it had pushed the Fermi level back.", "HSE06 often makes so wide a gap too narrow, by a few tenths of an eV or, in the widest, by over 2 eV, so levels may lie further from one edge or both than is given, and one just inside the true gap may be missed. The edges' error also passes into the formation energies of charged states, and of those with a shallow or localised carrier.", "The chemical potentials rest on energies at 0 K in r²SCAN, by our DFT code, of the elements, the host and any competing phases, each relaxed within its symmetry and searched for lower magnetic states in small cells. Those phases were picked from lists of known and predicted crystals by earlier calculations and learned potentials' estimates, so one may have been missed. Unmeasured cells that seem to be only the host with a little of the guest weren't counted."], "on HSE06": ["Our DFT code then relaxed the perfect cell and three of the defect's structures in HSE06, on the same lattice. The perfect cell's atoms hardly moved. The valence-band top and the gap of 9.47 eV are HSE06's by our DFT code for the crystal's own cell, whose atoms were relaxed likewise, but on a k-mesh and with its symmetry kept. That hardly changed the gap.", "At each structure's end our DFT code searched for a lower electronic state, with the net spin free. The atoms were held in that search, so it can miss a state that is lower only once they have moved. For the states that count it found none more than 0.03 eV lower.", "With r²SCAN, VASP also relaxed the states that are stable or nearly so in a larger supercell, of 192 atoms whose images lie 13.1 Å apart, and corrected them likewise. That changed their energies by +0.02 eV at +1, −0.01 eV at 0 and −0.03 eV at −1. HSE06 wasn't run in that cell, and its energies at those charges are given the same changes. Any other charge takes the change of the nearest one that was repeated.", "As the Fermi level rises through the gap, the defect's charge goes from +1 to −1. (+1/−1) lies 7.06 eV above the valence-band top and 2.41 eV below the conduction-band bottom. It takes more than one electron at once (negative U), and there the charge 0 lies 0.20 eV higher.", "Counting from the valence-band top, the study from r²SCAN's energies, in the same gap, has (+1/−1) at 6.99 eV.", "At a charge of +1, it has 6 F at 1.90 Å, where Mg had 6 F at 1.99 Å.", "The defect's own relaxation in HSE06 gained 0.02 eV at +1, 0.00 eV at 0 and 0.01 eV at −1.", "The following capture's numbers are only for information, and aren't settled, since one of its two states isn't counted as stable. At a charge of −1 the defect can capture a hole from the valence-band top, which frees 6.86 eV. The atoms then move, by 2.9 amu^½ Å in mass-weighted distance, and give 2.12 eV to phonons, so the emission peaks at 4.74 eV. Of that relaxation, 0.66 eV is the correction for the cell's size, mostly for the ions' polarisation beyond it. The motion and its forces are only those within the cell. By the forces that set off that motion, the phonons' mean energy is 50 meV, and so the Huang–Rhys factor is 42. That makes the band 0.77 eV wide at half its height in the cold, and 0.89 eV at 300 K. The two states' parabolas cross 2.7 eV up, which is the classical barrier to capture without light. Any error in HSE06's gap passes into these energies. This capture is at the level (0/−1), 6.86 eV above the valence-band top and 2.61 eV below the conduction-band bottom. That isn't among the levels above, since the state at a charge of 0 misses being stable by 0.20 eV where it comes nearest. In that state, with one unpaired electron and 50% of the atoms' spin on one Ga, it has 6 F at 2.07 to 2.12 Å, where Mg had 6 F at 1.99 Å.", "HSE06 often makes so wide a gap too narrow, by a few tenths of an eV or, in the widest, by over 2 eV, so levels may lie further from one edge or both than is given, and one just inside the true gap may be missed."], "on DD-RSH-CAM": ["Our DFT code then relaxed the perfect cell and three of the defect's structures in DD-RSH-CAM, on the same lattice. The perfect cell's atoms moved by up to 0.01 Å, which gained 0.03 eV, and the defect's structures were given the same moves beforehand. The valence-band top and the gap of 14.21 eV are DD-RSH-CAM's by our DFT code for the crystal's own cell, whose atoms were relaxed likewise, but on a k-mesh and with its symmetry kept. That widened the gap by 0.01 eV. DD-RSH-CAM's share of exact exchange falls from 100% at short range to 51% at long range, which is the inverse of the crystal's electronic permittivity, and is half way between at 0.3 Å.", "At each structure's end our DFT code searched for a lower electronic state, with the net spin free. The atoms were held in that search, so it can miss a state that is lower only once they have moved. For the states that count it found none more than 0.03 eV lower.", "With r²SCAN, VASP also relaxed the states that are stable or nearly so in a larger supercell, of 192 atoms whose images lie 13.1 Å apart, and corrected them likewise. That changed their energies by +0.02 eV at +1, −0.01 eV at 0 and −0.03 eV at −1. DD-RSH-CAM wasn't run in that cell, and its energies at those charges are given the same changes. Any other charge takes the change of the nearest one that was repeated.", "As the Fermi level rises through the gap, the defect's charge goes from +1 to −1. (+1/−1) lies 10.58 eV above the valence-band top and 3.63 eV below the conduction-band bottom. It takes more than one electron at once (negative U), and there the charge 0 lies 0.48 eV higher.", "Counting from the valence-band top, the study from r²SCAN's energies, in HSE06's gap of 9.5 eV, has (+1/−1) at 6.99 eV. That puts (+1/−1) 2.48 eV below HSE06's conduction-band bottom.", "At a charge of +1, it has 6 F at 1.88 Å, where Mg had 6 F at 1.99 Å. At a charge of −1, it has 6 F at 2.28 to 2.41 Å, where Mg had 6 F at 1.99 Å.", "The defect's own relaxation in DD-RSH-CAM gained 0.08 eV at +1, 0.00 eV at 0 and 0.02 eV at −1.", "The following capture's numbers are only for information, and aren't settled, since one of its two states isn't counted as stable. At a charge of −1 the defect can capture a hole from the valence-band top, which frees 10.10 eV. The atoms then move, by 3.3 amu^½ Å in mass-weighted distance, and give 2.62 eV to phonons, so the emission peaks at 7.48 eV. Of that relaxation, 0.68 eV is the correction for the cell's size, mostly for the ions' polarisation beyond it. The motion and its forces are only those within the cell. By the forces that set off that motion, the phonons' mean energy is 49 meV, and so the Huang–Rhys factor is 53. That makes the band 0.85 eV wide at half its height in the cold, and 0.98 eV at 300 K. The two states' parabolas cross 5.3 eV up, which is the classical barrier to capture without light. Any error in DD-RSH-CAM's gap passes into these energies. This capture is at the level (0/−1), 10.10 eV above the valence-band top and 4.11 eV below the conduction-band bottom. That isn't among the levels above, since the state at a charge of 0 misses being stable by 0.48 eV where it comes nearest. In that state, with one unpaired electron and 53% of the atoms' spin on one Ga, it has 6 F at 2.08 to 2.12 Å, where Mg had 6 F at 1.99 Å.", "In our tests on seven alkali halides, DD-RSH-CAM's gap was within 0.45 eV of the measured one in five, and 0.8 and 1.3 eV too wide in the two fluorides. So this gap may be too wide, and levels may lie nearer one edge or both than is given."]}, "run_times": ["HSE06 single point, with a search for lower states, in our DFT code, 2 runs (78 atoms): 225 to 247 s each on 8 vCPUs (AMD EPYC).", "HSE06 relaxation, with a search for lower states, in our DFT code, 4 runs (78 atoms): 119 to 361 s each on 8 vCPUs (AMD EPYC).", "HSE06 band edges of the host in our DFT code (6 atoms): 5 s on 16 vCPUs (AMD EPYC).", "HSE06 relaxation of the host's own cell in our DFT code (6 atoms): 10 s on 8 vCPUs (AMD EPYC).", "HSE06 band edges of the host in our DFT code (6 atoms): 11 s on 8 vCPUs (AMD EPYC).", "DD-RSH-CAM single point, with a search for lower states, in our DFT code, 2 runs (78 atoms): 410 to 546 s each on 8 vCPUs (AMD EPYC).", "DD-RSH-CAM relaxation, with a search for lower states, in our DFT code, 4 runs (78 atoms): 270 to 661 s each on 8 vCPUs (AMD EPYC).", "DD-RSH-CAM band edges of the host in our DFT code (6 atoms): 10 s on 16 vCPUs (AMD EPYC).", "DD-RSH-CAM relaxation of the host's own cell in our DFT code (6 atoms): 80 s on 8 vCPUs (Intel Xeon).", "DD-RSH-CAM band edges of the host in our DFT code (6 atoms): 14 s on 8 vCPUs (AMD EPYC).", "HSE06 single point of a reference in our DFT code, 2 runs (2 to 4 atoms): 24 to 37 s each on 8 vCPUs (AMD EPYC).", "r²SCAN single point, with a search for lower states, in our DFT code, 3 runs (78 atoms): 30 to 33 s each on 8 vCPUs (AMD EPYC).", "r²SCAN single point of a reference in our DFT code, 2 runs (2 to 4 atoms): 4 to 5 s each on 8 vCPUs (AMD EPYC).", "G₀W₀ of the host in our DFT code (6 atoms): 6 s on 16 vCPUs (AMD EPYC).", "G₀W₀ of a doped supercell in our DFT code, 2 runs (78 atoms): 175 to 293 s each on 16 vCPUs (Intel Xeon)."]}